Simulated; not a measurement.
{"formula": "Al2GeO4F2", "space_group": "Pnma", "property": "point defect", "of": {"defect": "Sb on Ge's site"}, "method": {"name": "HSE06 supercell at one k-point, with the atoms held where r²SCAN left them after a search in PBEsol, and corrected for its size", "program": "VASP 6.6.1, with our DFT code for the band gap and the permittivities, and pydefect 0.10.1 for the correction"}, "notes": ["Charges from +1 to −1 were calculated, in a supercell of 72 atoms whose images lie 9.5 Å apart. There, at one mean-value k-point, away from Γ, VASP relaxed eleven defect structures with PBEsol, and then, with r²SCAN, the best at each charge that the defect held. A relaxation stops, often at its first step in the second functional, once it is predicted to gain under 4 meV more in the first or 8 meV in the second, and that gain is counted. One that runs out of steps may have up to 50 meV left. The size correction (after Kumagai and Oba) uses a static permittivity of 6.6 to 7.0 by axis.", "Only the nearest neighbours are listed, so longer bonds may be left out.", "The remaining notes are on the crystal's structure and ground state.", "The gap in r²SCAN is typically 20 to 30% too narrow, by our tests."], "caution": "Some of these results are doubtful; see the notes after them.", "values": {"host_band_gap_eV": 6.47, "stable_charges": [1, 0, -1], "transition_levels": [{"charges": "+1/0", "above_valence_band_eV": 4.28, "below_conduction_band_eV": 2.19}, {"charges": "0/-1", "above_valence_band_eV": 4.49, "below_conduction_band_eV": 1.98}]}, "structure": {"cell": {"a": 8.988, "b": 8.529, "c": 4.758}, "sites": [["Al", "8d", 0.131, 0.082, 0.093], ["Ge", "4c", 0.4399, 0.25, 0.9003], ["O", "4c", 0.0345, 0.25, 0.2786], ["O", "4c", 0.2462, 0.25, 0.9563], ["O", "8d", 0.0088, 0.5838, 0.2063], ["F", "8d", 0.249, 0.5534, 0.8959]], "relaxed_in": "r²SCAN", "starting_structure": "a measured one from the Crystallography Open Database"}, "ground_state": {"method": "r²SCAN", "program": "our DFT code", "energy_above_hull_meV_per_atom": 0, "magnetic_order": "none"}, "notes_on_the_results": {"notes": ["VASP then ran HSE06 on three of the defect's structures and on the perfect cell, with the atoms held. Those are the states that were stable in r²SCAN or might become so, and the hybrid hasn't tested any other charge. The valence-band top is the perfect cell's highest level, moved by r²SCAN's step from its k-point to the true top, and the gap of 6.5 eV is HSE06's by our DFT code.", "As the Fermi level rises through the gap, the defect's charge goes from +1 to 0, then −1. (+1/0) lies 4.28 eV above the valence-band top and 2.19 eV below the conduction-band bottom. (0/−1) lies 4.49 eV above the valence-band top and 1.98 eV below the conduction-band bottom.", "Counting from the valence-band top, the study from r²SCAN's energies, in the same gap, has (+1/0) at 4.19 eV; (0/−1) at 4.56 eV.", "At a charge of +1, it has 4 O at 1.87 Å, where Ge had 4 O at 1.75 Å. At a charge of 0, with one unpaired electron and 93% of the atoms' spin on one Sb and four O, it has 4 O at 1.94 to 1.97 Å, where Ge had 4 O at 1.75 Å. At a charge of −1, it has 4 O at 1.96 to 2.37 Å, where Ge had 4 O at 1.75 Å, and lies 0.3 Å off the site, and one O atom has moved 0.9 Å away from the defect's site.", "The charge 0 is stable by only 0.10 eV, which is within this method's error, so it may not be stable at all. HSE06 often makes so wide a gap too narrow, by a few tenths of an eV or, in the widest, by over 2 eV, so levels may lie further from one edge or both than is given, and one just inside the true gap may be missed."], "on_the_method": {"known_error": "Twenty donors' levels were 0.13 eV from measured ones on average, but the eight deeper than 0.1 eV were 0.3 off and the worst 1.2."}}, "run_times": {"this_property": ["Our DFT code, r²SCAN single point (36 atoms, 24 k-points): 13 s on 4 vCPUs (AMD EPYC).", "Our DFT code, HSE06 single point (36 atoms, 16 k-points): 64 s on 16 vCPUs (AMD EPYC).", "Our DFT code, r²SCAN single point with band energies (36 atoms, 54 k-points, bands at 4 k-points): 11 s on 16 vCPUs (AMD EPYC).", "Our DFT code, r²SCAN DFPT Γ-point phonons, permittivity and Born charges with their ground state (36 atoms, 24 k-points, further k-points of its own for the field's response): 81 s on 16 vCPUs (AMD EPYC).", "pydefect, finite-size charge corrections, 12 runs: 2 to 3 s each on 4 vCPUs (AMD EPYC), summing to 25 s.", "Its runs, timed or not, include those on the perfect crystal, and the semilocal search for the defect's structures."]}}